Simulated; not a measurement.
{"formula": "AgMoO2(AsO4)", "space_group": "P2_12_12_1", "property": "refractive index and optical absorption", "method": {"name": "r²SCAN by independent particles, moved to HSE06's gap, without excitons, local fields, phonons or spin–orbit coupling", "program": "dft", "known_error": "In our tests on 54 crystals with direct gaps over 1.2 eV, it missed the refractive index measured below the gap by 3% on average, while Abbe numbers were about a quarter too high, and absorption near the edge was often only half the measured."}, "notes": ["The onsets share the error of HSE06's gap. In our tests on 25 oxides of early transition metals to which it gave 2 to 4 eV, HSE06 missed the measured gap, mostly an edge of absorption, by 0.4 eV on average, and was usually too wide.", "Coordinates of k are in the reciprocal axes of the conventional cell.", "The remaining notes are on the crystal's structure and ground state.", "r²SCAN puts Cu's and Ag's filled d levels too high, so such a compound's gap is typically 0.8 to 1.5 eV too narrow, and can close."], "caution": "Some of these results are doubtful; see the notes after them.", "structure": {"cell": {"a": 6.547, "b": 7.496, "c": 10.044}, "sites": [["Ag", "4a", 0.0154, 0.1457, 0.0059], ["Mo", "4a", 0.2376, 0.7036, 0.8191], ["As", "4a", 0.2444, 0.7084, 0.1606], ["O", "4a", 0.0374, 0.8436, 0.1665], ["O", "4a", 0.0541, 0.1483, 0.6681], ["O", "4a", 0.2294, 0.9114, 0.8887], ["O", "4a", 0.2484, 0.4106, 0.5199], ["O", "4a", 0.2487, 0.5826, 0.2985], ["O", "4a", 0.2405, 0.7483, 0.6491]], "relaxed_in": "r²SCAN", "starting_structure": "a calculated one from the Alexandria database"}, "values": {"refractive_index_at_long_wavelengths": 2.08, "electronic_permittivity": 4.32, "refractive_index_at_589_nm": 2.16, "refractive_index_at_589_nm_by_polarisation": {"along a": 2.08, "along b": 2.1, "along c": 2.3}, "birefringence_at_long_wavelengths": 0.193, "birefringence_at_589_nm": 0.227, "abbe_number": 16, "onset_of_direct_absorption_at_1_per_μm_eV": 3.46, "onset_above_band_gap_eV": 0.09, "onset_of_direct_absorption_at_10_per_μm_eV": 3.63, "direct_absorption_at_589_nm_per_μm": 0, "efficiency_of_an_ideal_solar_cell_0.5_μm_thick_by_direct_absorption_percent": 1.5}, "ground_state": {"method": "r²SCAN", "program": "dft", "energy_above_hull_meV_per_atom": 0, "magnetic_order": "none"}, "notes_on_the_results": {"notes": ["Every transition is moved up by 1.21 eV, which makes the least direct gap 3.39 eV, as in HSE06. The band gap in HSE06 is 3.37 eV, and without phonons nothing is absorbed between the two.", "The transition across r²SCAN's least direct gap, at a point near k = (0.44, 0.37, 0), is weak: its Kane energy 2|p|²/m is 0.02 eV, as a mean over polarisations (0.01 along a, 0.00 along b and 0.05 along c). Several states lie at each end, and the Kane energy is summed over those at one end. The first transition at that point whose mean Kane energy is 1 eV or more lies 1.63 eV higher.", "The polarisations' onsets lie close together: their spread, from where one reaches 1 per μm to where all do, is 0.03 eV.", "Up to 10 eV, the mean ε₂, smoothed by 0.1 eV, has 5 peaks, of which the lowest in energy and the most prominent are 3.1 at 4.2 eV, 3.7 at 5.0 eV, 4.1 at 6.1 eV and 4.0 at 9.6 eV.", "Spin–orbit coupling, which is left out, narrows the least direct gap by 0.10 eV, and may move the onsets by as much."]}, "run_times": {"this_property": ["HSE06 single point with band energies (36 atoms, 24 k-points, bands at 7 k-points): 86 s on 16 vCPUs (AMD EPYC).", "r²SCAN single point with independent-particle optics (36 atoms, 36 k-points, 18-point k-mesh for the optics, 294 bands, k·p interpolation between the k-points): 3.8 min on 4 vCPUs (AMD EPYC).", "r²SCAN single point with independent-particle optics (36 atoms, 36 k-points, 1 k-point for the optics, 71 empty bands): 2.0 min on 4 vCPUs (AMD EPYC).", "Together these used 46 vCPU-minutes."]}}